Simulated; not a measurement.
{"formula": "LuMnO3", "space_group": "P6_3cm", "property": "the elastic constants, and the bulk, shear and Young's moduli", "method": {"name": "small strains, starting from the crystal as relaxed in revPBE", "program": "our DFT code", "run_in": "revPBE", "as_run": ["Our DFT code strained the relaxed crystal, in revPBE."], "in_general": "The cell is strained slightly along each independent direction, its atoms are relaxed, and the elastic constants are read from the stresses, in the ground state's own method and magnetic order. The moduli are Hill's means for a dense polycrystal at 0 K. They say how a perfect crystal gives at first, and nothing of when it yields or breaks. Our DFT code, VASP or ABINIT gives the forces and stresses, and our own scripts fit the constants to them. Outside our DFT code they also relax the atoms, and they correct VASP's stress for its cutoff."}, "notes": ["Our DFT code strained the relaxed crystal, in revPBE."], "structure": {"cell": {"a": 6.105, "c": 11.524}, "sites": [["Lu", "2a", 0, 0, 0], ["Lu", "4b", "1/3", "2/3", 0.0472], ["Mn", "6c", 0.3339, 0, 0.277], ["O", "2a", 0, 0, 0.3019], ["O", "4b", "1/3", "2/3", 0.256], ["O", "6c", 0.3053, 0, 0.1127], ["O", "6c", 0.3611, 0, 0.4405]], "relaxed_in": "revPBE", "starting_structure": "a measured one from the Crystallography Open Database"}, "values": {"bulk_modulus_in_GPa": 149, "shear_modulus_in_GPa": 71, "Young's_modulus_in_GPa": 184}, "notes_on_the_results": {"notes": ["Elastic constants in GPa (atoms relaxed under strains of about 1%, x along a and y in the plane of a and b, averaged over magnetic domains): C₁₁ = 206, C₁₂ = 98.9, C₁₃ = 113, C₃₃ = 307, C₄₄ = 91.1.", "A polycrystal, by Hill's mean: bulk modulus 149 GPa, shear modulus 71.0 GPa, Young's modulus 184 GPa, Poisson's ratio 0.29."], "on_the_method": {"caveats": ["Its ground state is ferrimagnetic by opposed spins, unequal in size or number, on sites that are all alike in the starting structure."]}}, "run_times": {"this_calculation": ["Our DFT code, revPBE relaxation in a fixed cell for the elastic constants, 7 runs (30 atoms, 144 k-points, spin-polarised): from 69 s (3 steps) to 6.0 min (6 steps) on 16 vCPUs, summing to 25 min."]}}